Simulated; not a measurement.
{"formula": "C10H14MnO9", "space_group": "P-1", "property": "magnetic ordering temperature, exchange couplings and magnons", "method": {"name": "r²SCAN+rVV10 fit to collinear orders' energies, with a classical Monte Carlo", "program": "The DFT code and UppASD 6.0.2", "known_error": "On insulators in our tests, it came within a quarter of the measured ordering temperature for 8 of 17, and was mostly too high."}, "notes": ["The couplings are from the energies of collinear orders, with the relaxed crystal held. 16 runs were made, in cells of up to 136 atoms. The k-meshes have 10 to 20 points.", "The Curie–Weiss temperature is much rougher than an ordering temperature, and can have the wrong sign where couplings compete.", "A coupling's neighbours are the number of such pairs that an atom of its first site has, on average.", "With the same couplings, quantum spins S would have mean-field and Curie–Weiss temperatures (S + 1)/S times as large as these classical ones.", "For Cr, Mn, Fe and Ni, r²SCAN's couplings are about 1.2 to 2.2 times too strong (judging by Alaei et al., arXiv:2504.15764). Classical spins order too low, which partly hides that in the temperature.", "An element's sites are numbered as they come in the structure.", "The remaining notes are on the crystal's structure and ground state.", "Without a U, the gap in r²SCAN+rVV10 of a compound with moments on an open d shell can be several times too narrow.", "r²SCAN+rVV10 can choose the wrong magnetic order, or give one to a crystal that really has none."], "caution": "Some of these results are doubtful; see the notes after them.", "values": {"neel_temperature_K": 2.8, "mean_field_temperature_K": 19, "curie_weiss_temperature_K": -11, "model_keeps_the_order": true, "magnon_bandwidth_meV": 2.0, "fastest_magnon_speed_km_per_s": 1.4, "mean_spins_with_what_they_induce_μB": {"Mn1": 5.0, "Mn2": 5.0}, "chief_couplings": [{"pair": "Mn1–Mn1", "distance_Å": 4.75, "neighbours": 2, "spins": "opposed", "J_meV": -2.46}, {"pair": "Mn1–Mn1", "distance_Å": 5.53, "neighbours": 2, "spins": "parallel", "J_meV": -0.02}, {"pair": "Mn1–Mn1", "distance_Å": 7.05, "neighbours": 2, "spins": "opposed", "J_meV": -0.07}, {"pair": "Mn2–Mn2", "distance_Å": 4.75, "neighbours": 2, "spins": "opposed", "J_meV": -0.03}, {"pair": "Mn2–Mn2", "distance_Å": 5.53, "neighbours": 2, "spins": "parallel", "J_meV": -0.01}, {"pair": "Mn2–Mn2", "distance_Å": 7.05, "neighbours": 2, "spins": "opposed", "J_meV": -0.18}]}, "structure": {"cell": {"a": 4.747, "b": 5.528, "c": 22.382, "alpha": 86.47, "beta": 85.23, "gamma": 86.29}, "sites": [["Mn", "1a", 0, 0, 0], ["Mn", "1f", 0.5, 0, 0.5], ["H", "2i", 0.004, 0.5167, 0.3338], ["H", "2i", 0.0455, 0.3037, 0.5064], ["H", "2i", 0.1093, 0.8924, 0.8489], ["H", "2i", 0.0944, 0.9633, 0.4164], ["H", "2i", 0.1477, 0.2189, 0.7675], ["H", "2i", 0.148, 0.4803, 0.2318], ["H", "2i", 0.1557, 0.6041, 0.1183], ["H", "2i", 0.2323, 0.6225, 0.7099], ["H", "2i", 0.2233, 0.5295, 0.9574], ["H", "2i", 0.2886, 0.3937, 0.4574], ["H", "2i", 0.303, 0.7739, 0.172], ["H", "2i", 0.325, 0.7387, 0.4116], ["H", "2i", 0.432, 0.7335, 0.9611], ["H", "2i", 0.4651, 0.8036, 0.3136], ["C", "2i", 0.1088, 0.648, 0.6706], ["C", "2i", 0.278, 0.885, 0.8132], ["C", "2i", 0.3105, 0.6851, 0.6151], ["C", "2i", 0.2866, 0.1452, 0.2782], ["C", "2i", 0.3018, 0.0654, 0.7676], ["C", "2i", 0.3024, 0.3284, 0.2323], ["C", "2i", 0.3523, 0.6715, 0.1317], ["C", "2i", 0.479, 0.6892, 0.8131], ["C", "2i", 0.4738, 0.8466, 0.0828], ["C", "2i", 0.482, 0.9456, 0.2781], ["O", "2i", 0.0851, 0.1469, 0.3248], ["O", "2i", 0.2428, 0.8501, 0.5764], ["O", "2i", 0.2461, 0.3323, 0.4994], ["O", "2i", 0.253, 0.6726, 0.979], ["O", "2i", 0.2262, 0.8545, 0.4384], ["O", "2i", 0.2753, 0.1984, 0.9384], ["O", "2i", 0.3149, 0.0276, 0.0671], ["O", "2i", 0.4399, 0.5199, 0.8591], ["O", "2i", 0.4694, 0.4533, 0.3884]], "relaxed_in": "r²SCAN+rVV10", "starting_structure": "a measured one from the Crystallography Open Database"}, "ground_state": {"method": "r²SCAN+rVV10", "program": "dft", "energy_above_hull_meV_per_atom": 166, "magnetic_order": "antiferromagnetic"}, "notes_on_the_results": {"notes": ["They are fitted to E = −Σ J e·e over pairs of unit vectors, so a positive J favours parallel spins. There are 7 couplings, out to 11.2 Å, which take in those of longer bonds. Of the couplings, 1 is too small to tell from none, and taken as none. The fit has no separate term for 2 bonds within that reach, the shortest at 7.52 Å, so their couplings are either missing or taken in by others. The fit misses the energies by 0.00 meV per spin, where those energies span 2.7 meV per spin.", "All of one atom's couplings add up to: Mn1 +5.03, Mn2 +0.39 meV. In such a sum each counts as positive where it favours this order. In the model, parallel spins lie 2.7 meV per spin above this order, with the structure held.", "In the model this order is stable against every small turn, so no spiral, canting or other order lies lower.", "Near its ordering temperature its more weakly coupled spins have lost most of their order, which loosens the ties among the rest. So that temperature is from a second Monte Carlo, on a larger sample that is shaped for the stiffness left there. It is only an estimate, and may be the temperature at which the order spreads across one of that sample's layers. In one direction its order has next to no stiffness, since its layers or chains are hardly coupled or since couplings cancel, and a lone layer or chain of such spins never quite orders. So the Monte Carlo's figure is only an estimate: the temperature at which the order spreads across the finite sample that was simulated, or across one of its layers. Whether and where the real crystal orders would depend on its anisotropy and on quantum fluctuations, which are left out.", "The magnons are from linear spin-wave theory without anisotropy. The lowest branch's long waves travel at up to 0.13 km/s. Another branch, with little or no gap, reaches 1.4 km/s, by the same theory in our own scripts. The second is taken as the magnons' speed.", "The remaining notes are on the crystal's structure and ground state.", "Its volume ends 7% smaller than in the measured structure from which it began. The calculation leaves out thermal and zero-point expansion."]}, "run_times": {"this_property": ["r²SCAN+rVV10 single point, 16 runs (spin-polarised): from 16 s (68 atoms, 20 k-points) to 51 s (136 atoms, 12 k-points) on 16 vCPUs (AMD EPYC), summing to 8.0 min.", "UppASD, classical Heisenberg Monte Carlo temperature scan with the model's ground state and spin waves (4 spins and 12 couplings per cell, supercells of some thousands of spins): 36 s on 16 vCPUs (AMD EPYC).", "UppASD, classical Heisenberg Monte Carlo temperature scan on a larger sample (a supercell of some tens of thousands of spins): 4.7 min on 16 vCPUs (AMD EPYC).", "Together these used 3.5 vCPU-hours."]}}